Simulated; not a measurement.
{"formula": "ScMg2Zr2", "space_group": "I4/mmm", "property": "Bader charges", "method": {"name": "r²SCAN, with Bader's analysis of the density", "program": "our DFT code", "known_error": "In our tests on over 100 crystals, our DFT code's and VASP's mean charges of an element differed by 0.01 e in the median, and by about 0.3 e at most, in perchlorates, where our DFT code's match a calculation with all the electrons."}, "notes": ["A Bader charge is not an oxidation state: in a salt it's usually smaller, and in an alloy it also counts how the atoms share the space.", "Our own script averages the atoms' charges, and gives any maximum of the density on a bond between two like atoms of a non-metal or metalloid to those atoms.", "Electrons between the atoms, as in an electride, count as an atom's unless the density has a maximum there."], "structure": {"cell": {"a": 3.195, "c": 22.354}, "sites": [["Sc", "2a", 0, 0, 0], ["Mg", "4e", 0, 0, 0.2021], ["Zr", "4e", 0, 0, 0.3984]], "relaxed_in": "r²SCAN", "starting_structure": "a calculated one from the Alexandria database"}, "values": {"mean_charges_e": {"Sc": 1.08, "Mg": 0.73, "Zr": -1.27}, "mean_basin_volumes_Å3": {"Sc": 14.3, "Mg": 14.1, "Zr": 35.8}}, "ground_state": {"method": "r²SCAN", "program": "our DFT code", "energy_above_hull_meV_per_atom": 59, "magnetic_order": "none"}, "run_times": {"this_property": ["Our DFT code, r²SCAN single point with Bader charges (5 atoms, 1,024 k-points): 15 s on 4 vCPUs (AMD EPYC)."]}}